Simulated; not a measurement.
{"formula": "KFe(NO3)(PO4)", "space_group": "P-1", "property": "effective masses", "method": {"name": "r²SCAN+U without spin–orbit coupling or phonons, as the bare bands' conductivity masses, averaged over each edge's carriers at 300 K", "program": "The DFT code and BoltzTraP2 26.3.1"}, "notes": ["A carrier's mass is the harmonic mean over directions.", "The distance to the next band is the least at one k-point, among the states within 0.1 eV of the edge.", "The moments are held in their order, which a real crystal may have lost at 300 K. Another order, even of nearly the same energy, can halve or double a heavy mass.", "Values are capped at 50 mₑ. A heavier mass is only rough, and the interpolation's noise can make it far too light.", "These masses can depend strongly on the U, and with the same U two codes differed by a quarter in one of our tests. Real carriers in such a crystal may hop as small polarons, which are left out.", "The remaining notes are on the crystal's structure and ground state.", "In our tests on oxides, the gap in r²SCAN with a U missed measured ones by 0.5 eV on average, and was about as often too wide as too narrow.", "r²SCAN+U can choose the wrong magnetic order, or give one to a crystal that really has none."], "caution": "Some of these results are doubtful; see the notes after them.", "values": {"electron_mass_mₑ": "over 50", "electron_masses_by_direction_mₑ": {"at 17° from [1−10]": "over 50", "at 13° from c": "over 50", "at 16° from [110]": "over 50"}, "electron_density_of_states_mass_mₑ": 30, "effective_density_of_conduction_states_at_300_K_per_cm3": 4.1e+21, "distance_to_the_next_conduction_band_of_its_spin_eV": 0.0, "hole_mass_mₑ": 5.9, "hole_masses_by_direction_mₑ": {"at 3° from b": 2.2, "at 2° from a": 19, "at 2° from the normal to the ab plane": "over 50"}, "hole_density_of_states_mass_mₑ": 7.7, "effective_density_of_valence_states_at_300_K_per_cm3": 5.4e+20, "distance_to_the_next_valence_band_of_its_spin_eV": 0.0}, "structure": {"cell": {"a": 5.078, "b": 6.217, "c": 9.527, "alpha": 86.36, "beta": 80.12, "gamma": 88.79}, "sites": [["K", "2i", 0.1065, 0.3128, 0.3043], ["Fe", "2i", 0.2488, 0.2481, 0.8661], ["P", "2i", 0.3131, 0.742, 0.9326], ["N", "2i", 0.4485, 0.247, 0.5921], ["O", "2i", 0.1246, 0.6857, 0.0739], ["O", "2i", 0.1995, 0.2751, 0.6337], ["O", "2i", 0.2081, 0.9395, 0.8532], ["O", "2i", 0.3318, 0.5576, 0.8311], ["O", "2i", 0.4041, 0.2172, 0.0372], ["O", "2i", 0.4097, 0.7821, 0.3115], ["O", "2i", 0.4552, 0.7513, 0.5352]], "relaxed_in": "r²SCAN+U (U = 2.5 eV on Fe)", "starting_structure": "a calculated one from the Open Quantum Materials Database"}, "ground_state": {"method": "r²SCAN+U", "program": "dft", "energy_above_hull_meV_per_atom": 0, "magnetic_order": "antiferromagnetic"}, "notes_on_the_results": {"notes": ["Electrons: 67 mₑ at 17° from [1−10], 310 at 13° from c and 1200 at 16° from [110], with a harmonic mean of 160. Their density-of-states mass, with all bands and valleys, is 29.8 mₑ. At the edge's own wavevector, the next band of its spin lies 0.02 eV higher. Among the states within 0.1 eV of the edge, that vertical distance falls to zero.", "Holes: 2.23 mₑ at 3° from b, 19.0 at 2° from a and 110 at 2° from the normal to the ab plane, with a harmonic mean of 5.88. Their density-of-states mass, with all bands and valleys, is 7.73 mₑ. At the edge's own wavevector, the next band of its spin lies 0.12 eV lower. Among the states within 0.1 eV of the edge, that vertical distance falls to zero.", "The magnetic cell is twice as large as the crystal's primitive cell. That folds the bands, so the next band can be the same one, brought from another wavevector."], "on_the_method": {"known_error": "We have no test on magnets or on bands as narrow as its electrons' and holes', whose masses depend strongly on the functional and the U, and whose real carriers often hop as small polarons."}}, "run_times": {"this_property": ["r²SCAN+U single point with band energies, 5 runs (44 atoms, 72 k-points, spin-polarised): from 62 s (bands at 1 k-point) to 4.5 min (bands at 306 k-points) on 16 vCPUs, summing to 14 min.", "BoltzTraP2, band interpolation and Boltzmann transport (44 atoms, 26 bands, 316 irreducible k-points): 6 s on 4 vCPUs (Intel Xeon).", "Together these used 3.7 vCPU-hours."]}}